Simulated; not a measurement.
{"formula": "Ca2AgAl7", "space_group": "P-4m2", "property": "electric field gradients and quadrupole couplings", "method": {"name": "r²SCAN", "program": "dft", "known_error": "In our tests on 74 crystals, 83 quadrupole couplings of various elements lay typically 10% from the measured ones, and within 25% four times in five, though small ones can be far off."}, "notes": ["The gradients are for atoms at rest. Vzz is the tensor's principal value of largest size. A coupling is the size of eQVzz/h, for the isotope's tabulated quadrupole moment Q (Stone, IAEA, INDC(NDS)-0833, 2021). A site's number counts its element's sites in the structure's order."], "caution": "Some of these results are doubtful; see the notes after them.", "structure": {"cell": {"a": 4.265, "c": 11.407}, "sites": [["Ca", "2g", 0, 0.5, 0.2457], ["Ag", "1a", 0, 0, 0], ["Al", "1b", 0.5, 0.5, 0], ["Al", "1c", 0.5, 0.5, 0.5], ["Al", "1d", 0, 0, 0.5], ["Al", "2g", 0, 0.5, 0.6403], ["Al", "2g", 0, 0.5, 0.8649]], "relaxed_in": "r²SCAN", "starting_structure": "a calculated one from the Alexandria database"}, "values": {"sites": {"Ca": {"Vzz_1e21_V_per_m2": 0.94, "asymmetry": 0.45, "isotope": "43Ca", "quadrupole_coupling_size_MHz": 0.932, "highest_NQR_line_MHz": 0.196}, "Ag": {"Vzz_1e21_V_per_m2": -3.54, "asymmetry": 0.0}, "Al1": {"Vzz_1e21_V_per_m2": -1.31, "asymmetry": 0.0, "Vzz_axis": "along c", "isotope": "27Al", "quadrupole_coupling_size_MHz": 4.65, "highest_NQR_line_MHz": 1.39}, "Al2": {"Vzz_1e21_V_per_m2": -1.4, "asymmetry": 0.0, "Vzz_axis": "along c", "isotope": "27Al", "quadrupole_coupling_size_MHz": 4.95, "highest_NQR_line_MHz": 1.49}, "Al3": {"Vzz_1e21_V_per_m2": -1.49, "asymmetry": 0.0, "Vzz_axis": "along c", "isotope": "27Al", "quadrupole_coupling_size_MHz": 5.29, "highest_NQR_line_MHz": 1.59}, "Al4": {"Vzz_1e21_V_per_m2": -1.4, "asymmetry": 0.08, "Vzz_axis": "along c (towards a neighbouring Al)", "isotope": "27Al", "quadrupole_coupling_size_MHz": 4.97, "highest_NQR_line_MHz": 1.49}, "Al5": {"Vzz_1e21_V_per_m2": -0.7, "asymmetry": 0.84, "Vzz_axis": "along c (towards a neighbouring Al)", "isotope": "27Al", "quadrupole_coupling_size_MHz": 2.47, "highest_NQR_line_MHz": 0.67}}}, "ground_state": {"method": "r²SCAN", "program": "dft", "energy_above_hull_meV_per_atom": 28, "magnetic_order": "none"}, "notes_on_the_results": {"notes": ["By Löwdin's projections, Al2's p orbital along the axis of Vzz holds 0.82 electrons, and the two across it 0.67 each on average; Al3's p orbital along the axis of Vzz holds 0.82 electrons, and the two across it 0.67 each on average; Al4's p orbital along the axis of Vzz holds 0.82 electrons, and the two across it 0.79 each on average. These counts move charge from anions to cations, so they compare only between sites with like neighbours, and to about 0.03 electron. In our tests an imbalance of under 0.2 electron followed the gradient poorly.", "At Ca and Ag, a coarser mesh of k-points may change the gradient by up to a quarter, or by 0.04 × 10²¹ V/m² where it is small.", "Where the asymmetry is near 1, Vzz's sign and axis say little.", "The remaining notes are on the crystal's structure and ground state.", "The crystal lies 28 meV per atom above another structure of this formula, one built by analogy with a form of Ca₂AuGa₇, in space group P4mm."]}, "run_times": {"this_property": ["r²SCAN single point with electric field gradients, 2 runs (10 atoms): 8 s (968 k-points) and 13 s (1,960 k-points) on 16 vCPUs (AMD EPYC).", "r²SCAN single point (10 atoms, 384 k-points): 18 s on 4 vCPUs (AMD EPYC).", "Together these used 6.8 vCPU-minutes."]}}